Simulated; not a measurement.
{"material": "amorphous SiO₂/largely crystalline HfO₂ with an oxide layer of 75% Mg and 25% W", "family": "dipole layers between amorphous silica and largely crystalline hafnia", "design": {"dopant": "Mg", "codopant": "W", "share": 25}, "added_cations_1e14_per_cm2": {"Mg": 5.44, "W": 1.81}, "method": "Learned potentials made this structure. NEP89 quenched the two films, and PET-MAD relaxed them, and then, with every mass set to 25 u, melted the middle of the stack at 5000 K, held it at 3200 K for 4.5 ps, cooled it to 1400 K in 9 ps and then to 100 K, and relaxed it. r²SCAN at 500 eV (PAW, Γ point, dipole correction) then relaxed it for up to 12 steps, towards 0.12 eV/Å. Atoms tagged 0 stayed where the potentials put them, and those tagged 2 moved as one body. The undoped stacks' and crystalline oxides' values were calculated beforehand in the DFT code, with the same PAW files. A threshold shift is the vacuum step of a blank, which is the same stack with a layer of HfO₂, less this stack's.", "check_against_measurements": "This method missed its check: for six elements, differences between mean shifts were 0.32 V off, where 0.25 was allowed and predicting no change gives 0.44. That supports a large change's direction, and not its size. The other quantities are unchecked. No measured shift was compared for W.", "limits": "There is no silicon channel, gate metal or fixed charge, and the layer was put at the interface by hand. The potentials have no explicit long-range electrostatics. PET-MAD's energies favour large dipoles more than r²SCAN's do, so it probably exaggerates differences between layers. The slab's free faces can set its gap. The melt's height is fixed by an assumed volume for each oxide, which the added thickness mostly repeats.", "note": "This is one small glass. Its step scatters from glass to glass by 0.6 to 1.2 V, depending on the layer, so only the mean of many is a prediction. A state's shares are as the DFT code divides it among the atoms, and another division would give other shares.", "zero_of_the_shifts": "The blank only adds HfO₂ to HfO₂, which should shift nothing, yet its vacuum step lies 0.26 ± 0.05 V from that of the stack with no layer, for an unknown cause. So the zero of these shifts is unsure by about that much, and those from the blank were mostly more negative than the measured ones. This layer's mean shift is negative from the blank and positive from the stack with no layer, so the calculation doesn't show which way it moves a threshold.", "threshold_shift_of_all_cells_V": {"mean": -0.252, "standard_error": 0.067, "cells": 127, "mean_from_the_stack_with_no_layer": 0.016}, "r2SCAN": {"vacuum_step_hafnia_less_silica_eV": -0.299, "slab_gap_eV": 3.278, "highest_filled_state_shares": {"O": 0.94, "Si": 0.0, "Hf": 0.06, "Mg": 0.0, "W": 0.0}, "lowest_empty_state_shares": {"O": 0.38, "Si": 0.0, "Hf": 0.06, "Mg": 0.01, "W": 0.56}, "threshold_shift_V": -0.617, "largest_force_left_eV_per_angstrom": 0.065, "dopants": {"Mg": {"effective_coordination_number": 4.06, "oxygen_bond_angstrom": 1.997, "share_of_its_oxygens_on_Si": 0.64, "share_of_its_oxygens_on_Hf": 0.41}, "W": {"effective_coordination_number": 5.03, "oxygen_bond_angstrom": 1.872, "share_of_its_oxygens_on_Si": 0.0, "share_of_its_oxygens_on_Hf": 0.82}}, "Si_O_Si_bridges": 41, "oxygens_on_one_Si": 14, "O_O_bonds": 0}, "structure_from_the_learned_potentials": {"cell_angstrom": [10.5, 10.5, 29.0], "elements": "O O O O O O O O O O Si O O Si O Si O Si Si Si O O Si O Si Si O O O O O O O O O Si Si Si Si O O O O Si Si Si Si O O O O O O Si O Si Si Si O Si Si O O O Si O O O O O O O O O Hf O O Hf O O O O Hf Hf O Hf Hf O O O O O O O Hf Hf Hf O O O Hf O O O O Hf O O O O O Hf Hf O O O O Hf O O O Hf Hf O O Hf Hf O O O Hf O Hf O O Hf Hf O Hf O Hf O O O O Mg O O Mg O O Mg O O Mg O W O W O O O Mg Mg", "tags": "11111101011001100110110011000111111010000000110010101101010001010100000021221212222211112112111112211221111222121222221121212211222221111121221111111111111111111111", "positions_angstrom": [[8.638, 1.83, 15.04], [2.735, 10.293, 16.224], [8.822, 9.995, 10.724], [0.643, 0.711, 10.586], [10.057, 4.842, 11.077], [9.88, 3.391, 13.275], [4.453, 9.65, 6.905], [6.97, 9.756, 12.778], [8.537, 1.467, 6.457], [8.508, 6.951, 10.864], [2.195, 6.228, 14.143], [7.376, 3.233, 5.144], [0.946, 4.693, 7.146], [4.401, 1.381, 11.662], [5.631, 0.476, 10.846], [6.876, 3.673, 9.067], [5.668, 2.308, 6.669], [6.831, 5.656, 14.778], [1.61, 2.016, 10.445], [7.638, 4.477, 6.185], [7.575, 4.598, 10.173], [7.033, 2.084, 9.552], [7.037, 1.801, 5.929], [3.736, 7.984, 8.964], [8.477, 2.91, 13.936], [10.087, 10.241, 9.736], [4.227, 7.091, 6.558], [0.634, 2.072, 6.737], [2.06, 8.692, 7.039], [5.187, 9.984, 18.143], [1.213, 5.306, 13.168], [1.613, 7.617, 14.678], [4.845, 8.396, 13.487], [1.508, 3.243, 11.596], [7.673, 4.339, 14.326], [10.15, 5.696, 7.169], [8.509, 7.723, 16.152], [1.544, 3.213, 7.475], [5.978, 0.838, 9.316], [6.539, 0.26, 5.552], [0.088, 8.867, 8.871], [5.784, 6.479, 8.534], [7.687, 3.846, 7.683], [4.573, 2.698, 7.795], [4.882, 7.006, 12.7], [4.582, 6.748, 9.676], [0.469, 8.68, 7.289], [9.09, 5.178, 6.044], [5.278, 7.298, 11.128], [5.279, 3.87, 8.709], [5.974, 5.505, 16.147], [10.352, 9.984, 6.513], [3.006, 1.29, 10.861], [5.568, 9.855, 13.607], [9.738, 0.863, 8.644], [0.342, 4.221, 12.334], [5.798, 6.813, 6.927], [8.922, 5.608, 10.185], [4.536, 1.378, 8.751], [9.944, 0.983, 7.043], [3.575, 8.362, 7.375], [3.447, 6.247, 12.944], [6.461, 5.6, 6.098], [4.537, 0.527, 13.032], [6.073, 9.755, 6.768], [3.671, 5.548, 10.135], [9.519, 5.755, 8.663], [6.605, 8.215, 6.616], [3.15, 3.108, 7.134], [6.627, 10.364, 8.184], [1.504, 2.949, 9.063], [10.481, 7.232, 6.772], [4.689, 1.272, 22.039], [7.758, 6.974, 14.92], [1.187, 7.993, 23.428], [1.184, 9.247, 21.845], [1.244, 5.026, 18.256], [6.435, 5.408, 22.328], [1.466, 7.637, 17.917], [1.189, 6.521, 22.041], [6.435, 4.034, 23.798], [8.183, 9.249, 21.846], [9.936, 5.41, 22.328], [4.688, 2.741, 23.43], [0.55, 9.979, 17.902], [4.197, 4.139, 16.014], [8.192, 9.043, 19.681], [9.93, 10.312, 20.223], [8.186, 6.524, 22.038], [2.818, 5.415, 15.409], [2.919, 10.214, 20.106], [1.189, 3.996, 21.848], [8.294, 5.231, 18.245], [9.06, 9.176, 15.738], [1.214, 3.663, 19.81], [1.203, 9.132, 19.631], [4.556, 3.521, 19.78], [2.938, 1.594, 23.856], [2.936, 4.035, 23.807], [0.654, 2.156, 17.23], [8.304, 3.81, 19.751], [9.932, 1.595, 23.856], [2.938, 6.845, 23.856], [6.532, 10.494, 20.196], [1.623, 2.557, 14.544], [0.764, 8.868, 16.177], [9.948, 7.009, 16.468], [6.436, 9.285, 23.804], [8.187, 1.277, 22.03], [4.686, 6.524, 22.037], [6.506, 7.858, 19.817], [9.934, 0.159, 22.329], [6.342, 6.293, 18.384], [6.435, 6.843, 23.855], [9.936, 6.845, 23.854], [4.692, 9.248, 21.843], [4.683, 3.996, 21.847], [2.936, 0.159, 22.328], [3.415, 2.269, 16.399], [2.82, 2.586, 19.848], [1.185, 1.272, 22.045], [4.584, 8.909, 19.731], [4.688, 7.993, 23.428], [9.84, 7.823, 19.549], [2.937, 9.286, 23.797], [8.186, 2.743, 23.424], [4.578, 0.56, 16.629], [8.066, 10.396, 18.175], [8.186, 4.001, 21.842], [6.441, 1.592, 23.853], [8.185, 7.994, 23.429], [9.935, 4.037, 23.8], [6.439, 0.156, 22.328], [4.603, 7.364, 18.206], [4.879, 1.907, 18.481], [2.915, 6.334, 18.614], [10.102, 6.23, 18.385], [10.043, 2.634, 19.834], [1.186, 2.745, 23.433], [6.382, 5.135, 20.073], [2.937, 5.407, 22.333], [9.931, 9.286, 23.801], [2.86, 7.75, 20.024], [4.471, 4.755, 18.106], [0.55, 0.13, 15.171], [6.079, 3.702, 12.894], [4.689, 2.972, 11.724], [5.997, 5.947, 13.325], [7.897, 0.313, 15.919], [6.51, 2.62, 20.08], [7.532, 2.424, 12.677], [9.902, 1.082, 18.54], [6.474, 1.399, 16.802], [2.988, 5.111, 20.236], [7.647, 0.806, 11.706], [7.648, 7.695, 17.527], [6.643, 1.265, 18.692], [4.983, 3.612, 14.418], [1.586, 1.465, 15.875], [9.966, 5.155, 20.216], [8.145, 2.331, 18.349], [5.796, 10.192, 15.157], [3.261, 4.443, 11.609], [7.825, 8.486, 11.552]]}, "structure_after_r2SCAN": {"cell_angstrom": [10.5, 10.5, 29.0], "elements": "O O O O O O O O O O Si O O Si O Si O Si Si Si O O Si O Si Si O O O O O O O O O Si Si Si Si O O O O Si Si Si Si O O O O O O Si O Si Si Si O Si Si O O O Si O O O O O O O O O Hf O O Hf O O O O Hf Hf O Hf Hf O O O O O O O Hf Hf Hf O O O Hf O O O O Hf O O O O O Hf Hf O O O O Hf O O O Hf Hf O O Hf Hf O O O Hf O Hf O O Hf Hf O Hf O Hf O O O O Mg O O Mg O O Mg O O Mg O W O W O O O Mg Mg", "tags": "11111101011001100110110011000111111010000000110010101101010001010100000021221212222211112112111112211221111222121222221121212211222221111121221111111111111111111111", "positions_angstrom": [[8.714, 1.67, 14.789], [2.92, 10.166, 15.94], [8.954, 9.964, 10.769], [0.738, 0.687, 10.527], [10.101, 4.729, 11.025], [10.085, 3.278, 13.23], [4.453, 9.65, 6.905], [7.069, 9.682, 12.717], [8.537, 1.467, 6.457], [8.62, 6.882, 10.942], [2.375, 6.123, 14.008], [7.376, 3.233, 5.144], [0.946, 4.693, 7.146], [4.474, 1.339, 11.667], [5.68, 0.436, 10.834], [6.876, 3.673, 9.067], [5.668, 2.308, 6.669], [7.032, 5.596, 14.569], [1.698, 1.987, 10.42], [7.638, 4.477, 6.185], [7.579, 4.594, 10.182], [7.03, 2.085, 9.517], [7.037, 1.801, 5.929], [3.736, 7.984, 8.964], [8.623, 2.834, 13.768], [10.148, 10.246, 9.726], [4.227, 7.091, 6.558], [0.634, 2.072, 6.737], [2.06, 8.692, 7.039], [5.434, 9.756, 17.868], [1.312, 5.28, 13.066], [1.881, 7.565, 14.446], [4.92, 8.298, 13.382], [1.628, 3.228, 11.527], [7.908, 4.304, 14.146], [10.15, 5.696, 7.169], [8.759, 7.658, 15.855], [1.544, 3.213, 7.475], [5.978, 0.838, 9.316], [6.539, 0.26, 5.552], [0.088, 8.867, 8.871], [5.784, 6.479, 8.534], [7.687, 3.846, 7.683], [4.573, 2.698, 7.795], [5.004, 6.917, 12.588], [4.555, 6.715, 9.631], [0.469, 8.68, 7.289], [9.09, 5.178, 6.044], [5.297, 7.221, 11.029], [5.279, 3.87, 8.709], [6.183, 5.467, 15.932], [10.352, 9.984, 6.513], [3.072, 1.237, 10.878], [5.663, 9.74, 13.525], [9.738, 0.863, 8.644], [0.456, 4.165, 12.264], [5.798, 6.813, 6.927], [8.968, 5.558, 10.196], [4.536, 1.378, 8.751], [9.944, 0.983, 7.043], [3.575, 8.362, 7.375], [3.615, 6.086, 12.834], [6.461, 5.6, 6.098], [4.643, 0.463, 13.027], [6.073, 9.755, 6.768], [3.625, 5.509, 10.029], [9.519, 5.755, 8.663], [6.605, 8.215, 6.616], [3.15, 3.108, 7.134], [6.627, 10.364, 8.184], [1.504, 2.949, 9.063], [10.481, 7.232, 6.772], [4.941, 1.113, 21.703], [7.957, 6.934, 14.636], [1.439, 7.834, 23.093], [1.436, 9.088, 21.51], [1.468, 4.902, 17.915], [6.688, 5.25, 21.992], [1.709, 7.533, 17.589], [1.441, 6.363, 21.705], [6.687, 3.875, 23.463], [8.435, 9.09, 21.51], [10.189, 5.252, 21.993], [4.941, 2.583, 23.094], [0.776, 9.89, 17.583], [4.407, 4.0, 15.777], [8.44, 8.916, 19.339], [10.167, 10.173, 19.879], [8.438, 6.366, 21.703], [2.991, 5.3, 15.266], [3.169, 10.045, 19.757], [1.442, 3.837, 21.513], [8.548, 5.111, 17.895], [9.275, 9.113, 15.418], [1.435, 3.547, 19.481], [1.442, 8.998, 19.304], [4.744, 3.343, 19.48], [3.191, 1.435, 23.52], [3.188, 3.876, 23.471], [0.842, 2.051, 16.798], [8.544, 3.695, 19.411], [10.184, 1.436, 23.52], [3.191, 6.687, 23.521], [6.828, 10.358, 19.873], [2.002, 2.448, 14.168], [1.005, 8.814, 15.879], [10.188, 6.926, 16.13], [6.688, 9.127, 23.468], [8.439, 1.118, 21.694], [4.939, 6.365, 21.701], [6.764, 7.714, 19.517], [10.186, 0.0, 21.994], [6.619, 6.176, 18.092], [6.688, 6.684, 23.52], [10.189, 6.686, 23.519], [4.945, 9.089, 21.508], [4.936, 3.838, 21.512], [3.188, 0.001, 21.993], [3.626, 2.141, 16.155], [3.003, 2.427, 19.526], [1.438, 1.113, 21.71], [4.808, 8.699, 19.436], [4.94, 7.834, 23.092], [10.087, 7.69, 19.219], [3.189, 9.127, 23.462], [8.439, 2.584, 23.089], [4.737, 0.41, 16.482], [8.28, 10.289, 17.822], [8.439, 3.842, 21.507], [6.693, 1.433, 23.517], [8.438, 7.835, 23.094], [10.187, 3.878, 23.464], [6.691, -0.002, 21.992], [4.848, 7.172, 17.915], [5.056, 1.652, 18.311], [3.139, 6.186, 18.272], [10.344, 6.115, 18.042], [10.288, 2.5, 19.487], [1.439, 2.586, 23.097], [6.663, 4.995, 19.747], [3.19, 5.248, 21.997], [10.184, 9.128, 23.465], [3.068, 7.57, 19.703], [4.693, 4.546, 17.806], [0.815, 0.035, 14.764], [6.293, 3.728, 12.624], [4.796, 2.921, 11.631], [6.178, 5.891, 13.136], [7.994, 0.168, 15.693], [6.751, 2.493, 19.766], [7.721, 2.433, 12.453], [10.13, 0.974, 18.187], [6.599, 1.349, 16.545], [3.228, 4.954, 19.897], [7.717, 0.729, 11.669], [7.936, 7.61, 17.253], [6.886, 1.151, 18.405], [5.282, 3.554, 14.212], [1.84, 1.36, 15.5], [10.208, 5.026, 19.871], [8.377, 2.215, 18.017], [5.966, 9.998, 15.068], [3.368, 4.383, 11.523], [8.218, 8.445, 11.772]]}, "run_times": ["melt and quench of 2 cells with the learned potential PET-MAD, 64 runs (164 atoms): 1,999 to 5,488 s each on 4 vCPUs (AMD EPYC, Intel Xeon).", "r²SCAN relaxation, 128 runs (164 atoms): 104 to 896 s each on 16 vCPUs (AMD EPYC, Intel Xeon).", "HSE06 single point, 4 runs (164 atoms): 408 to 715 s each on 16 vCPUs (AMD EPYC, Intel Xeon)."]}